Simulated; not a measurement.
{"formula": "Rb2PbW3O12", "space_group": "R-3m", "property": "spin–orbit splittings at the band edges", "method": {"name": "r²SCAN with spin–orbit coupling", "program": "dft", "known_error": "In our tests on 11 semiconductors with no atom heavier than tellurium, r²SCAN's split-off energies were typically 5% under the measured ones (in Carrier and Wei, arXiv:cond-mat/0403409), while its gaps are usually too narrow, and its spin splittings have had only one test against measurement (Sakano et al., arXiv:1205.3005)."}, "notes": ["The bands, and so the gap, were made self-consistent with spin–orbit coupling, with no atom moved.", "The crystal has an inversion, which with time reversal keeps every level twofold, so no band's spins are split.", "Coordinates of k are in the reciprocal axes of the conventional cell.", "The remaining notes are on the crystal's structure and ground state.", "The gap in r²SCAN is typically 20 to 30% too narrow, by our tests.", "With spin–orbit coupling a gap in r²SCAN is usually too narrow, so it needn't be nearer the real one than the gap without."], "structure": {"cell": {"a": 7.341, "c": 18.262}, "sites": [["Rb", "6c", 0, 0, 0.3704], ["Pb", "3a", 0, 0, 0], ["W", "9d", 0.5, 0, 0.5], ["O", "18h", 0.1219, 0.8781, 0.1804], ["O", "18h", 0.1412, 0.8588, 0.9349]], "relaxed_in": "r²SCAN", "starting_structure": "a calculated one from the Alexandria database"}, "values": {"r²SCAN_gap_without_the_coupling_eV": 2.88, "r²SCAN_gap_with_the_coupling_eV": 2.7, "valence_top_at": "near k = (0.25, 0.04, 0.96)", "conduction_bottom_at": "Γ", "valence_spin_splitting_meV": 0, "valence_spin_splitting_coefficient_α_eV_Å": 0, "conduction_spin_splitting_meV": 0, "conduction_spin_splitting_coefficient_α_eV_Å": 0}, "ground_state": {"method": "r²SCAN", "program": "dft", "energy_above_hull_meV_per_atom": 36, "magnetic_order": "none"}, "notes_on_the_results": {"notes": ["Without the coupling, neither edge is a threefold level that lies clear of the other bands, so no split-off energy is given."]}, "run_times": {"this_property": ["r²SCAN+SOC single point with band energies (18 atoms, 3×3×3 k-mesh, with a search for the band edges over many further k-points): 12 s on 16 vCPUs (AMD EPYC)."]}}